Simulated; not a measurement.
{"formula": "Y4IrIn3", "space_group": "P4/mmm", "property": "magnetic moments under pressure", "method": {"name": "r²SCAN, from cells of slightly less and more volume with the shape and atoms relaxed, at 0 K", "program": "dft", "known_error": "In our tests of r²SCAN on three strongly magnetic metals, the net moment's fall with pressure was within 12% of the measured one in two of them, but three times too small in YFe₂, and in 29 crystals whose d ln m/d ln V was 1 or more, another meta-GGA found no magnetic order in half, and typically differed by a factor of two in the rest."}, "notes": ["The values leave out spin–orbit coupling."], "caution": "Some of these results are doubtful; see the notes after them.", "values": {"log_moment_slope_with_log_volume": null, "hydrostatic_bulk_modulus_GPa": 71.1}, "structure": {"cell": {"a": 3.462, "c": 16.622}, "sites": [["Y", "2g", 0, 0, 0.1001], ["Y", "2g", 0, 0, 0.3679], ["Ir", "1c", 0.5, 0.5, 0], ["In", "1d", 0.5, 0.5, 0.5], ["In", "2h", 0.5, 0.5, 0.238]], "relaxed_in": "r²SCAN", "starting_structure": "a calculated one from the Alexandria database"}, "ground_state": {"method": "r²SCAN", "program": "dft", "energy_above_hull_meV_per_atom": 39, "magnetic_order": "ferrimagnetic", "kind_of_order_is_decided_in_this_method": false}, "notes_on_the_results": {"notes": ["With 2% less and more volume (steps of 0.02 in ln V), and the shape and atoms relaxed, in the same magnetic order, the pressure changes by +1.49 and −1.36 GPa, which is a bulk modulus of 71.1 GPa. Each 1% of volume changes a by 0.31% and c by 0.38%.", "The integral of the spin density's size, which is 0.11 μB per atom, changes by +0.06% when squeezed and by −2.23% when stretched. Those make no single slope, as where the spin state changes. The squeezed side alone gives a d ln m/d ln V of −0.03 and the stretched side −1.11, and neither counts as a result.", "The remaining notes are on the crystal's structure and ground state.", "DFT often gives a metal weak moments that the real one lacks, so this one's may not be real."]}, "run_times": {"this_property": ["r²SCAN relaxation in a fixed cell, 7 runs (8 atoms, 484 k-points, spin-polarised): from 23 s (1 step) to 78 s (3 steps) on 16 vCPUs, summing to 4.4 min."]}}